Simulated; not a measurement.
{"formula": "Ca7VN6", "space_group": "Pbcn", "property": "electric field gradients and quadrupole couplings", "method": {"name": "r²SCAN", "program": "dft", "known_error": "In our tests on 74 crystals, none a known magnet or with a U, 83 quadrupole couplings lay typically 10% from the measured ones, but small ones can be far off, and in four salts with nearly degenerate d orbitals Fe's Mössbauer splittings were mostly 1.6 to 3 times too large."}, "notes": ["The gradients are for atoms at rest. Vzz is the tensor's principal value of largest size. A coupling is the size of eQVzz/h, for the isotope's tabulated quadrupole moment Q (Stone, IAEA, INDC(NDS)-0833, 2021). A site's number counts its element's sites in the structure's order.", "The remaining notes are on the crystal's structure and ground state.", "r²SCAN can choose the wrong magnetic order, or give one to a crystal that really has none."], "caution": "Some of these results are doubtful; see the notes after them.", "structure": {"cell": {"a": 11.002, "b": 6.276, "c": 12.868}, "sites": [["Ca", "4c", 0, 0.0546, 0.25], ["Ca", "8d", 0.0356, 0.2306, 0.5217], ["Ca", "8d", 0.2106, 0.3893, 0.1199], ["Ca", "8d", 0.2332, 0.3404, 0.872], ["V", "4c", 0, 0.5563, 0.25], ["N", "8d", 0.0589, 0.3895, 0.3545], ["N", "8d", 0.1233, 0.2735, 0.7027], ["N", "8d", 0.1636, 0.0859, 0.9952]], "relaxed_in": "r²SCAN", "starting_structure": "a calculated one from the Materials Project"}, "values": {"sites": {"Ca1": {"Vzz_1e21_V_per_m2": -6.39, "asymmetry": 0.15, "isotope": "43Ca", "quadrupole_coupling_size_MHz": 6.3, "highest_NQR_line_MHz": 1.35}, "Ca2": {"Vzz_1e21_V_per_m2": 3.05, "asymmetry": 0.97, "isotope": "43Ca", "quadrupole_coupling_size_MHz": 3.01, "highest_NQR_line_MHz": 0.58}, "Ca3": {"Vzz_1e21_V_per_m2": -2.04, "asymmetry": 0.86, "isotope": "43Ca", "quadrupole_coupling_size_MHz": 2.01, "highest_NQR_line_MHz": 0.396}, "Ca4": {"Vzz_1e21_V_per_m2": -2.98, "asymmetry": 0.38, "isotope": "43Ca", "quadrupole_coupling_size_MHz": 2.94, "highest_NQR_line_MHz": 0.621}, "V": {"Vzz_1e21_V_per_m2": 1.26, "asymmetry": 0.95, "Vzz_axis": "along c", "isotope": "51V", "quadrupole_coupling_size_MHz": 1.58, "highest_NQR_line_MHz": 0.306}, "N1": {"Vzz_1e21_V_per_m2": -2.71, "asymmetry": 0.73, "isotope": "14N", "quadrupole_coupling_size_MHz": 1.34, "highest_NQR_line_MHz": 1.25}, "N2": {"Vzz_1e21_V_per_m2": -1.81, "asymmetry": 0.43, "isotope": "14N", "quadrupole_coupling_size_MHz": 0.894, "highest_NQR_line_MHz": 0.767}, "N3": {"Vzz_1e21_V_per_m2": -1.75, "asymmetry": 0.84, "isotope": "14N", "quadrupole_coupling_size_MHz": 0.864, "highest_NQR_line_MHz": 0.829}}}, "ground_state": {"method": "r²SCAN", "program": "dft", "energy_above_hull_meV_per_atom": 83, "magnetic_order": "antiferromagnetic"}, "notes_on_the_results": {"notes": ["By Löwdin's projections, V's d orbitals hold 3.58 electrons, and dxy + dx²−y² − (dxz + dyz)/2 − dz² is +0.01, with z along the axis of Vzz. These counts move charge from anions to cations, so they compare only between sites with like neighbours, and to about 0.03 electron. A positive imbalance makes Vzz more positive, but uneven p orbitals, which aren't counted, often outweigh it.", "The gradients are those of the magnetic state, whose order, uneven filling of the orbitals or slight distortion can give a site a gradient or an asymmetry that the structure's symmetry forbids. Where it makes a site's atoms differ, the largest is given. Vzz runs from +1.22 to +1.26 at V. An NQR line leaves out the hyperfine field of that order, which would split it.", "Where the asymmetry is near 1, Vzz's sign and axis say little.", "The remaining notes are on the crystal's structure and ground state.", "In r²SCAN, a gap as narrow as this crystal's is often half the real one, or less."]}, "run_times": {"this_property": ["r²SCAN single point with electric field gradients (112 atoms, 36 k-points, spin-polarised): 14 min on 16 vCPUs (Intel Xeon).", "r²SCAN single point (112 atoms, 36 k-points, spin-polarised): 18 min on 16 vCPUs (Intel Xeon).", "Together these used 8.6 vCPU-hours."]}}